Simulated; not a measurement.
{"formula": "Ca6As2PS", "space_group": "P2_1/c", "property": "plasma frequency and Fermi velocity", "method": {"name": "r²SCAN+rVV10", "program": "The DFT code and BoltzTraP2 26.3.1", "known_error": "In our tests on 28 metals, its plasma frequencies missed the measured ones by 13% in the median and were mostly too high, most of all in the magnets Fe and FeSn, at 1.7 and 2.6 times the measured."}, "notes": ["BoltzTraP2 interpolated the bands from 5876 irreducible k-points. The sums over the Fermi surface are at 300 K, without spin–orbit coupling. The plasma frequency is Drude's, unscreened. All electrons are taken to have one mean free path λ, which isn't calculated. Correlations that make electrons heavier are left out.", "These are the figures of the magnetic order that is given, and can change much with that order."], "caution": "Some of these results are doubtful; see the notes after them.", "structure": {"cell": {"a": 6.965, "b": 7.724, "c": 12.263, "beta": 124.3}, "sites": [["Ca", "4e", 0.0998, 0.0635, 0.2491], ["Ca", "4e", 0.25, 0.6899, 0.0717], ["Ca", "4e", 0.3932, 0.1854, 0.073], ["As", "4e", 0.2878, 0.0935, 0.7482], ["P", "2a", 0, 0, 0], ["S", "2d", 0.5, 0, 0.5]], "relaxed_in": "r²SCAN+rVV10", "starting_structure": "a calculated one from the Alexandria database"}, "values": {"plasma_frequency_eV": 0.75, "rms_fermi_velocity_1e5_m_per_s": 2.03, "resistivity_times_mean_free_path_1e-16_ohm_m2": 201, "lowest_plasma_frequency_eV": 0.5, "highest_plasma_frequency_eV": 1.08, "resistivity_times_mean_free_path_along_best_axis_1e-16_ohm_m2": 109, "resistivity_times_mean_free_path_along_worst_axis_1e-16_ohm_m2": 366, "spin_polarisation_of_current_percent": 98}, "ground_state": {"method": "r²SCAN+rVV10", "program": "dft", "energy_above_hull_meV_per_atom": 110, "magnetic_order": "ferromagnetic", "kind_of_order_is_decided_in_this_method": false}, "notes_on_the_results": {"notes": ["The plasma frequency is 1.08 eV at 4° from the normal to the ab plane, 0.51 at 4° from a and 0.50 along b, with a root mean square of 0.75.", "The resistivity times λ is 109 × 10⁻¹⁶ Ω m² at 3° from the normal to the ab plane, 330 along b and 366 at 3° from a, with a harmonic mean of 201.", "The mean plasma frequency is 0.74 eV for the majority spin and 0.08 eV for the minority spin, which add in squares. In these sums the two spins have 0.14 and 0.00 states per eV and atom. With one relaxation time, the current's spin polarisation is 98%, in favour of the majority spin.", "In this method it has few carriers, whose number rests on a slight overlap of the bands, so these figures are only rough.", "The remaining notes are on the crystal's structure and ground state.", "DFT often gives a metal weak moments that the real one lacks, so this one's may not be real.", "The ground state's bands, in r²SCAN+rVV10, touch or overlap only slightly, and that functional can close a real gap."]}, "run_times": {"this_property": ["r²SCAN+rVV10 single point with band energies, 20 runs (20 atoms, 168 k-points, spin-polarised): from 1.7 min (bands at 45 k-points) to 5.3 min (bands at 703 k-points) on 16 vCPUs, summing to 71 min.", "BoltzTraP2, band interpolation and Boltzmann transport, 5 runs (20 atoms): from 2 s (8 bands, 45 irreducible k-points) to 27 s (10 bands, 2,108 irreducible k-points) on 4 vCPUs (AMD EPYC), summing to 38 s.", "BoltzTraP2, band interpolation and Boltzmann transport (20 atoms, 10 bands, 5,876 irreducible k-points): 94 s on 32 vCPUs (AMD EPYC).", "Together these used 20 vCPU-hours."]}}